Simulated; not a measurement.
{"what": "Modifying a surface, as before an etch: H replaced by F, on Si(111), with one H on each top Si atom", "coverage": "1 exchange in the cell, which is 0.9 per nm², or 1/9 for each (1×1) cell of the unreconstructed face", "series": "The coverage changes, through 1, 3, 6 and 9 in the cell.", "method": "Plane-wave PAW DFT in our DFT code, with a smooth cutoff centred on 570 eV, a Γ-centred 3×3 mesh, a dipole correction, and Gaussian smearing of 0.02 eV, extrapolated to zero. Slabs and gases were relaxed in r²SCAN+rVV10. RPBE, rev-vdW-DF2 and HSE06 are single points on the r²SCAN+rVV10 structures and lattice, and of those only rev-vdW-DF2 has dispersion. The cell keeps the untreated lattice, so a modified layer can be strained. Energies have no zero-point, thermal or spin–orbit terms, and none is a barrier. Each slab's energy had a search for lower electronic states, spin-polarised ones included (a lighter one in HSE06). Each gas is the lowest of a few shapes, in each functional's own lowest spin, which needn't be the measured ground state.", "starting_surface": "H₁₈Si₅₄, over 115.2 Å². The slab was cut from the bulk crystal, with 3 bilayers and an H-capped back. The lowest bilayer and its H are held.", "search": "Basin hopping with short anneals, on the learned potentials PET-MAD-XS and PET-MAD-S (1.6), which have no spin, tried 4,498 structures, with the added atoms on the surface, in its bonds and beneath it. The lowest structures on like materials and with other added elements were also tried here, first on a learned potential. The surface's own atoms could move, but none was added or lost beyond the exchange, which fixes only the net composition. A structure didn't count if a molecule had come off (but for a hydride that hydrogen bonds hold), if two like added atoms had bonded, if one lay among the held atoms, or if it stood over 6 Å above the starting top. DFT calculated 2 of them and relaxed 1, with PET-MAD-S choosing the optimiser's steps. The lowest in this cell needn't be the real surface's form, nor one that it can reach.", "known_errors": "This kind's check against measurements passed for structures, and missed for energies and levels. In r²SCAN+rVV10, 25 bond lengths of adatoms on metals, Si and Ge were off by a mean 1.3% (0.03 Å), and the commonest site was right in all 30 layers, though for I on Ni(100) the lowest structure was a rebuilt one, and not the measured overlayer. It overbound H, O, Cl and I on metals by a mean 12% of the bond to the free atom (0.41 eV in 14 cases, against a mark of 8%), and by 28% in the four with a halogen. On those 14, rev-vdW-DF2 erred by 12% and RPBE by 5%. They take the lowest calculated coverage, which can be below the measured one. In r²SCAN+rVV10, eight changes of a work function, ionisation energy or electron affinity were off by a mean 38% (0.51 eV, against a mark of 25%), and 11 of 12 measured signs were right. The largest error was 87% (2.6 eV), for O on diamond, where the search found a rebuilt layer that the real surface needn't have. No binding energy was checked on a semiconductor. Against nine measured enthalpies of reactions among main-group gases, the bare electronic energies were off by a mean 2% (0.16 eV) in r²SCAN+rVV10, 8% in RPBE, 5% in rev-vdW-DF2 and 2% in HSE06. Against four of tungsten's fluorides, which also lack spin–orbit coupling, r²SCAN+rVV10 overbound by a mean 7% (0.9 eV). Removal energies haven't been checked against measurements, and aren't etch rates. They can jump by several eV between coverages, with how well the hole heals. Of about 1,600 whose remaining atoms another calculation also reached, a fifth were over 10% lower with the rest in its lowest known form. RPBE's removal energies can be far below the others'. In one test each on Si, TiN and HfO₂, relaxing the slabs in RPBE at its own volume raised them by 1, 5 and 19% (up to 0.65 eV), which closed under a fifth of that difference. A second search, twice as hard and from another seed, ended over 0.05 eV a cell above or below the first in 3 of 78 plain overlayers, and in 33 of 76 rebuilt layers. Those 33 differed by a median 3% of the mean reaction energy (0.04 eV), and four by over 10%. On the same structures and one k-point, VASP differed from our DFT code by a mean 0.7% in both 173 reaction energies (0.01 eV) and 100 removal energies (0.03 eV).", "lowest_structure_in_r²SCAN+rVV10": "The added atoms lie on the surface, and break none of its back bonds.", "reaction_energies_eV (negative is downhill)": [{"reaction": "H(surface) + HF(g) → F(surface) + H₂(g)", "mean_from_the_starting_surface": {"r²SCAN+rVV10": -1.03, "RPBE": -0.85, "rev-vdW-DF2": -0.98, "HSE06": -0.83}, "methods_on_its_sign": "they agree"}, {"reaction": "H(surface) + 1/2 F₂(g) → F(surface) + 1/2 H₂(g)", "mean_from_the_starting_surface": {"r²SCAN+rVV10": -3.84, "RPBE": -3.54, "rev-vdW-DF2": -3.69, "HSE06": -3.73}, "methods_on_its_sign": "they agree"}], "taking_off_an_atom": {"about": "The energy to take one atom of the surface into the gas, alone or with ligands from within 5 Å. PET-MAD-S ranked up to 12 unlike atoms that have enough within that reach, mostly with only their own and the nearest others, and DFT relaxed what the easiest of those left behind. That had no further search, so each value is an upper bound on its reaction's energy in this cell. A lone atom was taken from a modified site. Bonds and moves are net changes, since a like atom can drop into the hole. Only these products were tried.", "from_this_surface": [{"leaves_as": "SiF(g)", "its_unpaired_electrons_in_r²SCAN+rVV10": 1, "energy_eV": {"r²SCAN+rVV10": 6.31, "RPBE": 5.23, "rev-vdW-DF2": 5.68, "HSE06": 6.26}, "methods_on_the_sign": "they agree", "bonds_cut": {"Si–Si": 3}, "its_ligands": "It had 1 of its 1 ligand already.", "atoms_tried": 3, "largest_move_of_the_rest_Å": 0.12, "doubts": ["Some of these results are doubtful; see the notes after them."], "notes_on_the_results": {"doubts": ["It has little or no gap in r²SCAN+rVV10, and the mesh was chosen for a slab with one."]}}], "from_the_starting_surface": [{"leaves_as": "SiH(g)", "its_unpaired_electrons_in_r²SCAN+rVV10": 1, "energy_eV": {"r²SCAN+rVV10": 6.97, "RPBE": 5.94, "rev-vdW-DF2": 6.39, "HSE06": 6.96}, "methods_on_the_sign": "they agree", "bonds_cut": {"Si–Si": 3}, "its_ligands": "It had 1 of its 1 ligand already.", "atoms_tried": 2, "largest_move_of_the_rest_Å": 0.11, "doubts": ["Some of these results are doubtful; see the notes after them."], "notes_on_the_results": {"doubts": ["It has little or no gap in r²SCAN+rVV10, and the mesh was chosen for a slab with one."]}}]}, "the_modified_layer": {"about": "All in r²SCAN+rVV10, as means over each group. For the surface's own atoms, two numbers are the values before and after the modification. Bonds are judged by distance. A back bond joins two of the starting surface's atoms, other than H and terminal groups, and counts as broken once it's 25% longer or another atom has gone into it. ICOHP (more negative for a stronger covalent bond, and not a bond energy) and the bond order ICOBI come from our DFT code's own, still provisional projection, and compare only between bonds of the same elements. Bader's charges are left out where their basins are in doubt. Löwdin's depend on the projection, and show only trends.", "added_atoms": [{"atoms": "1 F, bonded to 1 Si", "height_over_those_Å": 1.62, "Bader_charge_e": -0.88, "Löwdin_charge_e": -0.48, "F–Si": {"length_Å": 1.617, "ICOHP_eV": -7.89, "ICOBI": 0.64}}], "lowest_and_highest_added_atom_over_the_starting_top_Å": [0.1, 0.1], "mean_distance_to_the_nearest_like_added_atom_Å": {"F": 11.53}, "the_surface's_atoms": [{"atoms": "1 Si, bonded to 1 F of the added atoms", "rise_Å": -0.03, "Bader_charge_e": [0.67, 0.79], "change_of_Löwdin_charge_e": 0.56, "back_bonds_an_atom": {"before": 3.0, "kept": 3.0}, "kept_back_bonds": {"to": "Si", "length_Å": [2.346, 2.346], "ICOHP_eV": [-5.55, -5.7], "ICOBI": [0.938, 0.901]}}], "broken_back_bonds_in_the_cell": 0}, "levels_eV": {"about": "The edges are the highest filled and lowest empty levels on the mesh, from the vacuum over the top face. The whole slab's are often states of its untreated back, so the upper half's take only levels with a third or more of their weight above about the starting slab's middle, and can jump by 1 eV or more as a level crosses that share. They are a thin slab's, which may be surface states, and aren't the bulk's ionisation energy or electron affinity.", "edges": {"r²SCAN+rVV10": {"before": {"whole_slab": [-4.92, -3.63], "upper_half": [-4.92, -3.63]}, "after": {"whole_slab": [-5.12, -3.83], "upper_half": [-5.12, -3.83]}}, "HSE06": {"before": {"whole_slab": [-5.15, -3.44], "upper_half": [-5.15, -3.44]}, "after": {"whole_slab": [-5.36, -3.66], "upper_half": [-5.36, -3.66]}}}, "rise_of_the_vacuum_level_over_the_held_atoms'_potential": {"r²SCAN+rVV10": 0.2, "RPBE": 0.19, "rev-vdW-DF2": 0.2, "HSE06": 0.22}}, "other_structures": {"others_that_r²SCAN+rVV10_relaxed_to_within_0.01_to_0.2_eV_a_cell": 0}, "structure": {"about": "Relaxed in r²SCAN+rVV10, in Cartesian Å, and without its 45 deepest atoms.", "cell": [[11.531, 0.0, 0.0], [-5.766, 9.986, 0.0], [0.0, 0.0, 30.0]], "added": ["F 5.76 7.77 12.12"], "others": ["H 3.84 4.44 12.03", "H 7.69 4.44 12.03", "H 9.61 1.11 12.03", "H 5.76 1.11 12.03", "H -1.92 7.77 12.03", "H 1.92 1.11 12.03", "H 1.92 7.77 12.03", "H 0.00 4.44 12.02", "Si 3.84 4.44 10.53", "Si 7.69 4.44 10.53", "Si 9.61 1.11 10.53", "Si -1.92 7.77 10.53", "Si 1.92 1.11 10.53", "Si 1.92 7.77 10.53", "Si 5.76 1.11 10.53", "Si 0.00 4.44 10.53", "Si 5.76 7.77 10.50", "Si 7.69 2.22 9.77", "Si 3.84 2.22 9.77", "Si 0.00 8.88 9.77", "Si -1.92 5.55 9.77", "Si 0.00 2.22 9.77", "Si 1.92 5.55 9.77", "Si 5.76 5.54 9.76", "Si -3.84 8.88 9.76", "Si 3.84 8.88 9.76"]}, "run_times": ["r²SCAN+rVV10 relaxation of the starting surface in our DFT code, with other functionals' single points (72 atoms): 305 s on 16 vCPUs (AMD EPYC).", "r²SCAN+rVV10 relaxations of a gas in our DFT code, with other functionals' single points, 5 runs (2 atoms): 29 to 1,851 s each on 8 vCPUs (AMD EPYC).", "relaxations with the treatment undone, on the learned potential PET-MAD-S (1.6): 100 s on 16 vCPUs (AMD EPYC).", "r²SCAN+rVV10 relaxations of the surfaces that products leave behind, in our DFT code, with other functionals' single points, 2 runs (70 atoms): 1,516 to 2,902 s each on 16 vCPUs (AMD EPYC).", "HSE06 single points in our DFT code, from r²SCAN+rVV10's states, 2 runs (70 atoms): 48 to 65 s each on one H200.", "a look for atoms to remove, on the learned potential PET-MAD-S (1.6), 2 runs: 21 to 23 s each on 16 vCPUs (Intel Xeon).", "basin hopping on the learned potentials PET-MAD-XS and PET-MAD-S (1.6), 2 runs (72 atoms): 585 to 772 s each on 16 vCPUs (AMD EPYC, Intel Xeon).", "r²SCAN+rVV10 relaxations of a coverage's candidates in our DFT code, with other functionals' single points (72 atoms): 469 s on 16 vCPUs (AMD EPYC).", "relaxations with a learned potential, and not DFT, 2 runs (72 atoms): 1 s each on one shared H100."]}